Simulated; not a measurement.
{"formula": "C15H17N5O2", "space_group": "P-1", "property": "spin–orbit splittings at the band edges", "method": {"name": "r²SCAN with spin–orbit coupling", "program": "dft", "known_error": "In our tests on 11 semiconductors with no atom heavier than tellurium, r²SCAN's split-off energies were typically 5% under the measured ones (in Carrier and Wei, arXiv:cond-mat/0403409), while its gaps are usually too narrow, and its spin splittings have had only one test against measurement (Sakano et al., arXiv:1205.3005)."}, "notes": ["The bands, and so the gap, were made self-consistent with spin–orbit coupling, with no atom moved.", "The crystal has an inversion, which with time reversal keeps every level twofold, so no band's spins are split.", "Coordinates of k are in the reciprocal axes of the conventional cell.", "The remaining notes are on the crystal's structure and ground state.", "In a crystal of molecules, the gap in r²SCAN+rVV10 was typically 35 to 45% narrower than by G₀W₀ in our tests."], "values": {"r²SCAN_gap_without_the_coupling_eV": 3.77, "r²SCAN_gap_with_the_coupling_eV": 3.77, "valence_top_at": "near k = (−0.48, 0.48, 0.1)", "conduction_bottom_at": "near k = (0.5, 0.33, −0.33)", "valence_spin_splitting_meV": 0, "valence_spin_splitting_coefficient_α_eV_Å": 0, "conduction_spin_splitting_meV": 0, "conduction_spin_splitting_coefficient_α_eV_Å": 0}, "structure": {"cell": {"a": 6.82, "b": 8.642, "c": 12.656, "alpha": 103.23, "beta": 101.88, "gamma": 92.96}, "sites": [["C", "2i", -0.0165, 0.2076, 0.0657], ["C", "2i", 0.0464, 0.8723, 0.7602], ["C", "2i", 0.0753, 0.1516, 0.1568], ["C", "2i", 0.0885, 0.2266, 0.9856], ["C", "2i", 0.174, 0.1636, 0.4309], ["C", "2i", 0.2423, 0.0536, 0.4902], ["C", "2i", 0.2739, 0.1162, 0.1677], ["C", "2i", 0.2927, 0.635, 0.5426], ["C", "2i", 0.2874, 0.1911, -0.0032], ["C", "2i", 0.3084, 0.3732, 0.5676], ["C", "2i", 0.3343, 0.4537, 0.8183], ["C", "2i", 0.3465, 0.1086, 0.6042], ["C", "2i", 0.3178, 0.5685, 0.2264], ["C", "2i", 0.3793, 0.1364, 0.0879], ["C", "2i", 0.4718, 0.3497, 0.7585], ["H", "2i", 0.0145, 0.2666, 0.9137], ["H", "2i", 0.1045, 0.7608, 0.7255], ["H", "2i", 0.172, 0.7653, 0.9436], ["H", "2i", 0.1752, 0.9617, 0.7995], ["H", "2i", 0.1296, 0.6322, 0.5274], ["H", "2i", 0.1813, 0.394, 0.7972], ["H", "2i", 0.2252, 0.6503, 0.2682], ["H", "2i", 0.2478, 0.5333, 0.1375], ["H", "2i", 0.3307, 0.5697, 0.7984], ["H", "2i", 0.3475, 0.071, 0.2371], ["H", "2i", 0.3361, 0.599, 0.4634], ["H", "2i", 0.3648, 0.7523, 0.5902], ["H", "2i", 0.3206, 0.4608, 0.2573], ["H", "2i", 0.3697, 0.2049, 0.9342], ["H", "2i", 0.3917, 0.4741, 0.908], ["H", "2i", 0.4872, 0.2435, 0.7909], ["H", "2i", 0.4665, 0.8929, 0.9033], ["O", "2i", 0.3594, 0.5271, 0.612], ["O", "2i", 0.4039, 0.0263, 0.6691], ["N", "2i", 0.0652, 0.0746, 0.3326], ["N", "2i", 0.0696, 0.916, 0.3309], ["N", "2i", 0.1754, 0.9036, 0.4258], ["N", "2i", 0.2067, 0.3235, 0.4642], ["N", "2i", 0.3743, 0.2788, 0.6389]], "relaxed_in": "r²SCAN+rVV10", "starting_structure": "a measured one from the Crystallography Open Database"}, "ground_state": {"method": "r²SCAN+rVV10", "program": "dft", "energy_above_hull_meV_per_atom": 220, "magnetic_order": "none"}, "notes_on_the_results": {"notes": ["Without the coupling, neither edge is a threefold level that lies clear of the other bands, so no split-off energy is given.", "The remaining notes are on the crystal's structure and ground state.", "Its volume ends 8% smaller than in the measured structure from which it began. The calculation leaves out thermal and zero-point expansion."]}, "run_times": {"this_property": ["r²SCAN single point, 2 runs (78 atoms): 14 s (72 k-points) and 18 s (16 k-points) on 16 vCPUs.", "r²SCAN single point with band energies, 3 runs (78 atoms, 16 k-points): from 28 s (bands at 15 k-points) to 52 s (bands at 46 k-points) on 16 vCPUs, summing to 2.0 min.", "r²SCAN+SOC single point with band energies (78 atoms, 16 k-points, with a search for the band edges over many further k-points): 23 s on 16 vCPUs (AMD EPYC).", "Together these used 47 vCPU-minutes."]}}